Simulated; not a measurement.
{"fragment": "SiH3N(CH3)2", "formula": "SiC2H9N", "covered_by": "F*, 8 in the cell, or 5.1 a nm²", "face": "IrSi(011)", "about": "Part of a network of reactions for the thermal atomic layer deposition of IrSi on itself. The slab was cut from the crystal at rev-vdW-DF2's lattice (a = 5.556, b = 3.295, c = 6.265 Å), and is 7.4 Å thick, with its lowest 50% of atoms held and Si outermost. In rev-vdW-DF2 it had the lowest surface energy, by only 1 to 3%, of 38 endings of 9 low-index faces that aren't polar, each in its smallest cell, at chemical potentials midway between those of the film's equilibria with its two neighbouring solids. In rev-vdW-DF2's tests of this slab with Cl, CO and an adatom, a finer k-mesh than the energies' moved an energy of adsorption by up to 0.03 eV (1.6%), and more held layers by 0.07 eV (4.1%), where the percentages are of those energies' mean size.", "method": "Plane-wave PAW DFT in our DFT code. rev-vdW-DF2 made the structures and vibrations, from starts that learned potentials proposed, and r²SCAN+rVV10, optB88-vdW and RPBE are single points on those structures. optB88-vdW is close kin to rev-vdW-DF2, so their agreement shows little. RPBE has no dispersion, so it binds large fragments too weakly, to the slab and to each other. A star marks what is adsorbed. Energies are electronic, with no zero-point energy unless they say so. PET-MAD ran with D3 dispersion. The slab is Ir48Si48, with its lowest 48 atoms held, in a cell of 1.57 nm² by 25 Å, with a dipole correction. Its k-mesh is 2×2 shifted for structures and 2×2 shifted for energies, which are extrapolated from a Gaussian smearing of 0.2 eV. Each energy had a search for lower electronic states. rev-vdW-DF2's also tested for a magnet, and the other methods have spin only where it found one. In a bond or a structure the slab's atoms are marked (s) and the layer's (l), and z is from the slab's highest atom under the layer alone. Atoms count as bonded within 1.22 times the sum of their covalent radii plus 0.1 Å, and hollows of different stacking aren't told apart. Wavenumbers are with the slab held still, so by the reduced mass the stretch of a bond to one of its atoms is too low, by up to about half where that atom is much the lighter. The layer is held still too, so the stretch of a heavy atom's bond to one of its light atoms can be several times too low. The layer's copies are spectators, and whatever the equation names is added to them. Every structure has that same count, which stay whole on the slab but are arranged anew, and its energy is taken against the layer alone, as its own search arranged it, which needn't be the lowest way. What is added can squeeze the spectators into the rest of a small cell, which can cost more than on a wide face at this coverage. Only a metal atom that is added, bare or in a complex, may bond to spectators, and not if one of its ligands is their like. Any other bond to one counts as another species, and so as another step. Whether such a layer would form, or last at a process's temperature, isn't tested here.", "the_layer_alone_in_rev-vdW-DF2": {"copies_by_their_bonds": {"F to 1 Si": 8}}, "known_errors": ["Against 9 binding energies of H, O and small molecules on Ru, Rh and Ir, derived from measurements, the mean absolute error was 0.33 eV (29% of the mean size) in rev-vdW-DF2, 0.49 (43%) in r²SCAN+rVV10, 0.33 (29%) in optB88-vdW and 0.29 (25%) in RPBE. In rev-vdW-DF2, all of them were too strong. RPBE's error is mostly that of NH₃ and two alkanes, which it binds too weakly or not at all. In rev-vdW-DF2, 7 differences between them of over 0.2 eV (0.61 on average) were 25% off, and 100% had the right sign. So rev-vdW-DF2 missed our pass mark (0.2 eV and 25%, with differences under 50% off and 85% right in sign). Trends between faces are barely tested. No measured case had a halogen, a precursor or a large ligand, or was on Mo or a compound.", "That check is of clean faces. Among spectators only two values were checked, water's binding among O on Ru and CO's barrier to burning among O on Rh (with 0.44 of a layer, against the measured 0.5), and the mean absolute error was 0.18 eV (20% of the mean size) in rev-vdW-DF2, 0.33 (37%) in r²SCAN+rVV10, 0.18 (21%) in optB88-vdW and 0.27 (30%) in RPBE. These are too few for a pass.", "A lower arrangement may exist. A fragment that is no step's reactant has seldom had such a start.", "Of 161 random states and tops on covered faces, a search twice as long from another seed found one lower by over 0.1 eV for 29 (18%), by 1.12 eV at most, and only a higher one for 25. It found one for 1 of the 2 that had none.", "In 14 random cases with no spin in the narrower cells, VASP's r²SCAN+rVV10 gave the saddles' heights over their two ends within 0.008 eV of this program's on average (1.0% of their mean size), and 0.04 eV at worst."], "search": "The learned potential PET-MAD relaxed 56 starts, and then 32 changes to the lowest. The starts brought the free molecule down onto the layer or into a hole in it, or took its poses from the clean face, so a lower form may lie behind a barrier. Some were set aside, as it broke up (20 starts); a spectator rose out of contact with the slab (4 starts). Another learned potential relaxed the lowest again. DFT relaxed 5 of the proposed structures.", "reaction": "SiH3N(CH3)2(g) → SiH3N(CH3)2*", "its_energy_eV": {"covered": {"rev-vdW-DF2": -1.16, "r²SCAN+rVV10": -1.29, "optB88-vdW": -1.25, "RPBE": -0.21, "range": "1.08 eV, 110% of their mean size (0.13 eV without RPBE)", "signs": "agree"}, "clean": {"rev-vdW-DF2": -1.49, "r²SCAN+rVV10": -1.75, "optB88-vdW": -1.49, "RPBE": -0.35}}, "rise_from_the_clean_face_eV": {"rev-vdW-DF2": 0.33, "r²SCAN+rVV10": 0.46, "optB88-vdW": 0.24, "RPBE": 0.14, "range": "0.32 eV, 109% of their mean size (0.22 eV without RPBE)", "signs": "agree"}, "in_rev-vdW-DF2": {"bonded": "H to 1 Ir", "bonded_on_the_clean_face": "N to 1 Si", "bonds_to_the_slab_Å": {"H12–Ir(s)": [1.73]}, "own_bonds_Å": {"C1–N5": 1.46, "N5–C6": 1.46, "N5–Si10": 1.69, "Si10–H11": 1.47, "Si10–H12": 1.74, "Si10–H13": 1.48}, "bader_charge_e": 0.49, "bader_charges_e": {"C1": 0.33, "N5": -1.45, "C6": 0.34, "Si10": 2.62}, "work_function_eV": {"the_layer_alone": 6.68, "with_it": 5.48}, "wavenumbers_cm-1": "56 61 85 114 142 148 192 240 298 315 380 411 605 640 667 710 735 886 992 1042 1076 1126 1154 1277 1403 1424 1427 1439 1447 1473 1538 2217 2274 2922 2931 2974 2998 3061 3065", "to_the_nearest_spectators_Å": ["H7–F(l) 2.37", "H9–F(l) 2.38", "Si10–F(l) 3.06"], "structure_Å": "C1 0.00 0.00 3.46; H2 0.66 -0.82 3.17; H3 -0.31 -0.15 4.51; H4 -0.90 -0.03 2.83; N5 0.68 1.29 3.34; C6 -0.12 2.42 3.83; H7 -1.05 2.53 3.26; H8 -0.38 2.22 4.89; H9 0.45 3.35 3.77; Si10 2.18 1.46 2.58; H11 3.09 0.35 2.92; H12 2.06 1.17 0.87; H13 2.67 2.85 2.64; Ir(s) 2.51 0.93 -0.78; F(l) -2.54 1.72 1.60; F(l) 0.27 4.24 1.57; F(l) 5.07 1.25 1.61"}, "doubts": ["Some of these results are doubtful; see the notes after them."], "notes_on_the_results": {"doubts": ["On PET-MAD 24 of 56 starts of SiH3N(CH3)2* broke up, so it may split where it reaches the slab, as most of those starts put it in a ready hole in the layer. Its state is only the lowest that stayed whole.", "SiH3N(CH3)2* on the clean face has a pose 0.61 eV lower in rev-vdW-DF2 that counts as broken, though its Si–H distance is only 2.02 Å, so its energy depends on where a bond is taken to end.", "In rev-vdW-DF2 1 of 5 starts of SiH3N(CH3)2* on the clean face didn't stay as they were. The lowest of those became SiH2N(CH3)2* + H*, 0.61 eV below the given state, which may be short-lived.", "On PET-MAD 19 of 112 starts of SiH3N(CH3)2* on the clean face broke up, so it may split as it lands. Its state is only the lowest that stayed whole."]}, "run_times": ["a search for a fragment's layers with the learned potential PET-MAD (120 atoms): 2,787 s on 16 vCPUs (AMD EPYC).", "anneals by molecular dynamics, and relaxations with a learned potential, and not DFT (104 atoms): 129 s on one shared H100.", "relaxations with a learned potential, and not DFT, 2 runs (104 to 117 atoms): 1 to 2 s each on one shared H100.", "rev-vdW-DF2 relaxation of a slab in our DFT code, 7 runs (104 to 117 atoms): 118 to 511 s each on 16 vCPUs (AMD EPYC, Intel Xeon).", "rev-vdW-DF2 single point on a slab in our DFT code, with a search for lower electronic states, 4 runs (104 to 117 atoms): 55 to 395 s each on 16 vCPUs (AMD EPYC, Intel Xeon).", "a search for a fragment's poses with the learned potential PET-MAD (109 atoms): 1,099 s on 16 vCPUs (AMD EPYC).", "a search for a fragment's poses among spectators with the learned potential PET-MAD (117 atoms): 548 s on 16 vCPUs (AMD EPYC).", "r²SCAN+rVV10 single point on a slab in our DFT code, with a search for lower electronic states, 2 runs (104 to 117 atoms): 215 to 221 s each on 16 vCPUs (Intel Xeon).", "optB88-vdW single point on a slab in our DFT code, with a search for lower electronic states, 2 runs (104 to 117 atoms): 58 to 170 s each on 16 vCPUs (AMD EPYC, Intel Xeon).", "RPBE single point on a slab in our DFT code, with a search for lower electronic states, 2 runs (104 to 117 atoms): 41 to 82 s each on 16 vCPUs (Intel Xeon).", "rev-vdW-DF2 force constants of an adsorbate by finite differences in our DFT code, 3 runs (117 atoms): 523 to 729 s each on 16 vCPUs (AMD EPYC)."]}